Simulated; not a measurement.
{"formula": "YRh", "space_group": "Pm-3m", "property": "phonon-limited electrical resistivity", "method": {"name": "Harmonic phonons and their coupling to the electrons by linear response in r²SCAN, without spin–orbit coupling, and then the Boltzmann equation, whose result our own script scales to the converged plasma energy", "program": "dft", "known_error": "In our tests it gave 0.35 to 1.6 times the measured resistivities of 37 compounds, and typically 0.85 times."}, "notes": ["The mesh of phonons stands for a supercell 14 Å wide. The electrons' smearing of 0.4 eV, with which the phonons were calculated, can hide a weak charge-density wave. For the sums over the Fermi surface, the phonons and their coupling were interpolated onto a much denser mesh.", "In our tests on 20 superconductors, λ in r²SCAN was typically 1.5 times the value inferred from experiment."], "values": {"resistivity_300K_microohm_cm": 5.9, "resistivity_rise_300K_percent_per_K": 0.35, "resistivity_77K_microohm_cm": 1.1, "resistivity_of_8nm_wire_along_best_of_three_axes_300K_microohm_cm": null, "current_weighted_mean_free_path_300K_nm": 28, "drude_lifetime_300K_fs": 39, "electronic_thermal_conductivity_by_wiedemann_franz_300K_W_per_m_K": 120, "plasma_energy_eV": 4.6, "root_mean_square_fermi_speed_1e6_m_per_s": 0.59, "states_of_both_spins_at_fermi_level_per_eV_per_atom": 0.46, "electron_phonon_coupling_lambda": 0.1, "transport_electron_phonon_coupling": 0.11, "phonon_energy_below_which_half_of_the_transport_coupling_lies_meV": 12, "phonon_energy_below_which_half_of_the_resistivity_at_77K_lies_meV": 11}, "structure": {"cell": {"a": 3.416}, "sites": [["Y", "1a", 0, 0, 0], ["Rh", "1b", 0.5, 0.5, 0.5]], "relaxed_in": "r²SCAN", "starting_structure": "a measured one from the Crystallography Open Database"}, "ground_state": {"method": "r²SCAN", "program": "dft", "energy_above_hull_meV_per_atom": 0, "magnetic_order": "none"}, "notes_on_the_results": {"notes": ["In μΩ cm, the resistivity is 1207 times the transport coupling, λ_tr, over the square of the plasma energy in eV, times 0.98 for how fully 300 K excites the phonons, and times 0.98 for the rest: the current favours the states that scatter least, and the bands change within kT of the Fermi level. The rise with temperature and the value at 77 K are by Ziman's formula, which at 77 K lay 10 to 80% above the full Boltzmann equation in our tests.", "A square wire 8 nm wide along an edge of the cubic cell would have 19.2 μΩ cm, if its walls scatter every electron diffusely. That isn't converged, so it isn't among the values.", "The mean free path isn't scaled to the converged plasma energy, and its convergence with the mesh for the Fermi surface wasn't checked. With an eighth of the points on the mesh for the Fermi surface, the resistivity comes out 9% higher, and the wire's differs by 26%. The density of states on the mesh for the Fermi surface is 3% below the converged one, so λ is probably about as much too low. The figure that is given for the states at the Fermi level is the converged one, and not the mesh's. The phonons' own mesh wasn't refined. At q = (0.5, 0, 0) and q = (0.5, 0.5, 0) in the reciprocal axes of the cell that is given, where a distortion would double the primitive cell, the phonons are merely interpolated, so an instability there could be missed."]}, "run_times": {"this_property": ["r²SCAN single point (2 atoms, 256 k-points): 2 s on 4 vCPUs (AMD EPYC 9R45).", "r²SCAN relaxation, 2 runs (2 atoms, 2 steps): 4 s (2,916 k-points) and 6 s (5,324 k-points) on 4 vCPUs.", "r²SCAN DFPT electron–phonon coupling with its ground state, Boltzmann resistivity and Eliashberg equations (2 atoms, 1,458 k-points, 54-point q-mesh, 27,648-point fine k- and q-mesh): 5.9 min on 16 vCPUs (AMD EPYC).", "Together these used 96 vCPU-minutes."]}}